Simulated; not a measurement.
{"formula": "MoPd2Au", "space_group": "R-3m", "property": "optical response and colour of a metal", "method": {"name": "r²SCAN", "program": "dft", "known_error": "In our tests on 21 metals, its reflectance near 633 nm missed the measured one by 4 percentage points in the median, but by 19 to 28 in copper, TiN and AuAl₂, and in an earlier test by 38 in VN."}, "notes": ["The spectrum is that of independent particles, without local fields or spin–orbit coupling. The free electrons' damping isn't calculated, but taken as 0.1 eV. The transitions between bands are smeared by 0.1 eV, and their lifetimes, which would smooth peaks and dips, are left out.", "A reflectance is a flat surface's at normal incidence, and the colour is that of its mirror reflection in daylight. They and ε are means over polarisations. The film is free-standing and has that mean ε, and the sunlight is AM1.5G. The sphere is far smaller than the wavelength, and a value for a range is a mean over photon energy.", "r²SCAN puts the filled d bands of Au too high, so any transitions from them begin too low, in a true metal by some tenths of an eV.", "The lowest plasmon is taken as the first energy at which ε₁ rises through zero with an ε₂ under 2, or under 5 if that zero is sharp. The strongest peak of energy loss can lie far higher. Over 8 eV ε₁ often grazes zero, so the plasmon can be many eV wide, and another zero could have counted. Its energy hasn't been tested against measurement."], "structure": {"cell": {"a": 2.797, "c": 27.738}, "sites": [["Mo", "3a", 0, 0, 0], ["Pd", "6c", 0, 0, 0.2539], ["Au", "3b", 0, 0, 0.5]], "relaxed_in": "r²SCAN", "starting_structure": "a calculated one from the Alexandria database"}, "values": {"unscreened_plasma_energy_of_free_electrons_eV": 6.65, "least_unscreened_plasma_energy_over_polarisations_eV": 4.83, "polarisation_of_plasmon_and_onset": "across c", "lowest_plasmon_eV": 9.8, "interband_onset_eV": null, "reflectance_percent": {"450 nm": 61, "550 nm": 61, "633 nm": 64, "650 nm": 65}, "permittivity_at_633_nm": {"ε1": -8.6, "ε2": 24}, "interband_ε2": {"0.5 eV": 66, "0.75 eV": 61, "1 eV": 47, "1.25 eV": 35, "1.5 eV": 26, "2 eV": 23, "3 eV": 18, "5 eV": 7.7}, "plasmonic_quality_−ε1/ε2_at_633_nm": 0.36, "colour_CIELAB": {"L*": 83, "a*": 2, "b*": 1, "C*": 2}, "sunlight_absorbed_by_an_opaque_piece_percent": 30, "daylight_through_a_10_nm_film_percent": 18, "width_of_hyperbolic_range_eV": 0.0, "absorption_of_a_small_sphere_in_water_um2_per_um3": {"400 to 700 nm": 12, "700 to 1350 nm": 3.4}, "mean_interband_ε2_from_800_to_2500_nm": 46}, "ground_state": {"method": "r²SCAN", "program": "dft", "energy_above_hull_meV_per_atom": 58, "magnetic_order": "none"}, "notes_on_the_results": {"notes": ["The free electrons' plasma energy is 6.65 eV (7.4 across c and 4.8 along c). The plasmon is given for light polarised across c, where the crystal conducts best. With the transitions between bands, the lowest plasmon lies at 9.80 eV, where that polarisation's ε₁ rises through zero and ε₂, with the free electrons' part, is 1.9.", "For light polarised across c, the ε₂ of the transitions between bands is already over 1 at 0.3 eV, the lowest energy that is looked at, so no onset is given. A clear window, in which it stays under 1 just above the plasmon, is looked for only where the plasmon lies under 5 eV.", "The absorption of a small sphere of it in water has no strong, clear peak between 0.5 and 5 eV, but rises to 68 μm² per μm³ by 5 eV. The sphere's plasmon needs ε₁ near −3.5 and a small ε₂.", "From 0.64 eV to 0.81 eV, ε₁ is negative for one polarisation and positive for another. But to count as hyperbolic it has to be larger in size than ε₂ in both, and no such range is 0.05 eV wide. Within that stretch it comes nearest at 0.71 eV, where ε is −96 + 76i across c and 5.4 + 70i along c."]}, "run_times": {"this_property": ["r²SCAN single point with independent-particle optics (4 atoms, 1,024 k-points, 73 bands, k·p interpolation between the k-points): 33 s on 4 vCPUs (Intel Xeon)."]}}